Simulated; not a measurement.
{"material": "amorphous SiO₂/largely crystalline HfO₂ with an oxide layer of 75% Dy and 25% Zr", "family": "dipole layers between amorphous silica and largely crystalline hafnia", "design": {"dopant": "Dy", "codopant": "Zr", "share": 25}, "added_cations_1e14_per_cm2": {"Dy": 5.44, "Zr": 1.81}, "method": "Learned potentials made this structure. NEP89 quenched the two films, and PET-MAD relaxed them, and then, with every mass set to 25 u, melted the middle of the stack at 5000 K, held it at 3200 K for 4.5 ps, cooled it to 1400 K in 9 ps and then to 100 K, and relaxed it. r²SCAN in our DFT code at 500 eV (PAW, Γ point, dipole correction) then relaxed it for up to 12 steps, towards 0.12 eV/Å. Atoms tagged 0 stayed where the potentials put them, and those tagged 2 moved as one body. The undoped stacks' and crystalline oxides' values were calculated beforehand in our DFT code, with the same PAW files. A threshold shift is the vacuum step of a blank, which is the same stack with a layer of HfO₂, less this stack's. The learned potential is poor for open 4f shells, so it melted Y in place of Dy, and only the DFT relaxation tells the two apart. There Dy is trivalent, with its 4f electrons held in the core, so their levels are left out of the gap.", "check_against_measurements": "This method missed its check: for six elements, differences between mean shifts were 0.32 V off, where 0.25 was allowed and predicting no change gives 0.44. That supports a large change's direction, and not its size. The other quantities are unchecked. Measured with Dy alone, in other stacks: about −0.25 V from a 1 nm cap, of which an unknown share reached the interface (Van Elshocht et al., Journal of Vacuum Science and Technology B 27, 209, 2009). No measured shift was compared for Zr.", "limits": "There is no silicon channel, gate metal or fixed charge, and the layer was put at the interface by hand. The potentials have no explicit long-range electrostatics. PET-MAD's energies favour large dipoles more than r²SCAN's do, so it probably exaggerates differences between layers. The slab's free faces can set its gap. The melt's height is fixed by an assumed volume for each oxide, which the added thickness mostly repeats.", "note": "This is one small glass. Its step scatters from glass to glass by 0.6 to 1.2 V, depending on the layer, so only the mean of many is a prediction. A state's shares are as our DFT code divides it among the atoms, and another division would give other shares.", "caution": "Some of these results are doubtful; see the notes after them.", "zero_of_the_shifts": "The blank only adds HfO₂ to HfO₂, which should shift nothing, yet its vacuum step lies 0.26 ± 0.05 V from that of the stack with no layer, for an unknown cause. So the zero of these shifts is unsure by about that much, and those from the blank were mostly more negative than the measured ones.", "threshold_shift_of_all_cells_V": {"mean": -0.361, "standard_error": 0.074, "cells": 127, "mean_from_the_stack_with_no_layer": -0.1}, "r2SCAN": {"vacuum_step_hafnia_less_silica_eV": -1.235, "slab_gap_eV": 4.509, "highest_filled_state_shares": {"O": 0.95, "Si": 0.0, "Hf": 0.05, "Dy": 0.0, "Zr": 0.0}, "lowest_empty_state_shares": {"O": 0.58, "Si": 0.04, "Hf": 0.11, "Dy": 0.24, "Zr": 0.03}, "threshold_shift_V": 0.237, "largest_force_left_eV_per_angstrom": 0.069, "dopants": {"Dy": {"effective_coordination_number": 5.04, "oxygen_bond_angstrom": 2.264, "share_of_its_oxygens_on_Si": 0.52, "share_of_its_oxygens_on_Hf": 0.44}, "Zr": {"effective_coordination_number": 4.84, "oxygen_bond_angstrom": 2.064, "share_of_its_oxygens_on_Si": 0.64, "share_of_its_oxygens_on_Hf": 0.09}}, "Si_O_Si_bridges": 41, "oxygens_on_one_Si": 14, "O_O_bonds": 0}, "structure_from_the_learned_potentials": {"cell_angstrom": [10.5, 10.5, 29.0], "elements": "O O Si Si Si Si O Si O O O Si O O O O O O O O Si Si Si Si O O O O O O O Si O O O O O O Si O Si O O O Si Si Si Si O O Si Si Si O O O Si O O O O O O Si Si Si O O O O O O Hf O O O Hf O Hf O O Hf Hf O Hf O O O O Hf O Hf Hf O O O O O O O O O O O O O O O O Hf O O Hf Hf O Hf O O O O Hf Hf Hf O Hf Hf Hf Hf O O O O O O Hf O O O O Hf Hf O O Hf O Dy O Zr O O O O O Zr Dy Dy O Dy O O O O Dy Dy O", "tags": "010000111110011101010010010000100010011011011011111011111011000100110000112111222221222122211122112221212111111212222112121212211211222112112121111111111111111111111", "positions_angstrom": [[1.488, 1.186, 6.893], [3.743, 1.332, 10.058], [5.208, 3.607, 6.237], [2.001, 6.512, 8.458], [0.108, 1.765, 7.587], [2.524, 10.424, 6.667], [1.078, 5.218, 14.018], [7.682, 1.88, 15.038], [4.557, 2.958, 11.891], [5.452, 0.4, 11.901], [8.125, 5.474, 11.393], [10.142, 4.735, 7.887], [2.964, 9.984, 8.185], [0.389, 1.35, 11.826], [4.804, 9.414, 9.954], [7.503, 3.215, 14.056], [0.076, 7.246, 5.093], [8.636, 9.711, 16.418], [6.92, 10.474, 6.105], [7.337, 8.969, 10.858], [5.449, 0.636, 6.439], [6.545, 5.991, 6.378], [4.556, 4.591, 11.76], [3.738, 6.014, 6.102], [5.057, 3.62, 7.853], [6.793, 3.84, 9.76], [7.717, 6.801, 5.622], [5.443, 2.107, 5.76], [2.614, 6.814, 5.269], [1.752, 9.341, 5.735], [1.866, 7.278, 9.881], [5.653, 4.68, 8.916], [9.348, 0.839, 7.078], [1.266, 7.563, 7.461], [9.891, 8.6, 9.797], [9.539, 5.99, 7.066], [3.376, 6.123, 7.687], [5.511, 8.193, 12.343], [0.76, 8.234, 10.624], [9.103, 8.836, 6.208], [5.733, 9.366, 11.296], [0.202, 1.821, 9.209], [10.342, 3.314, 7.107], [9.015, 2.967, 11.088], [8.241, 4.249, 10.384], [9.23, 7.217, 6.022], [4.175, 1.401, 11.639], [7.2, 9.62, 15.592], [4.688, 5.11, 10.196], [9.152, 4.548, 9.104], [9.865, 1.67, 10.603], [4.172, 0.146, 9.064], [2.668, 5.613, 13.84], [0.2, 7.532, 11.954], [1.537, 9.604, 11.044], [0.876, 9.924, 13.615], [1.429, 0.162, 12.28], [7.96, 9.428, 8.302], [2.893, 0.87, 12.505], [8.828, 0.465, 10.347], [6.523, 4.466, 5.811], [3.907, 4.44, 5.674], [3.986, 0.092, 5.919], [8.513, 9.474, 9.819], [1.427, 7.761, 5.845], [8.323, 10.082, 6.876], [5.672, 5.09, 12.879], [2.565, 7.226, 14.152], [5.176, 6.732, 5.911], [1.083, 5.178, 8.498], [6.45, 5.825, 8.029], [5.37, 0.556, 8.058], [7.558, 1.94, 19.809], [5.774, 2.989, 19.94], [7.542, 4.287, 22.085], [3.14, 5.147, 12.356], [5.813, 9.698, 18.621], [9.308, 5.685, 20.191], [7.543, 8.068, 23.464], [0.547, 6.822, 21.882], [4.042, 4.293, 22.094], [5.793, 5.404, 22.368], [4.041, 8.071, 23.469], [7.484, 8.426, 18.209], [5.793, 0.16, 22.376], [0.542, 4.292, 22.094], [9.292, 1.522, 23.856], [7.586, 3.364, 18.268], [2.291, 1.527, 23.864], [4.042, 2.823, 23.488], [5.793, 1.524, 23.854], [0.528, 7.148, 19.76], [7.538, 7.07, 19.785], [2.323, 2.974, 20.054], [2.293, 9.219, 23.9], [2.292, 3.972, 23.907], [0.656, 3.271, 18.169], [0.308, 0.545, 18.101], [9.289, 3.968, 23.906], [0.545, 9.546, 22.084], [4.035, 1.574, 21.901], [5.731, 8.207, 20.019], [2.291, 6.777, 23.847], [0.457, 8.593, 18.217], [7.541, 1.57, 21.899], [9.354, 2.966, 19.958], [0.658, 5.786, 18.304], [5.773, 5.659, 20.051], [9.351, 4.88, 16.394], [5.882, 4.439, 18.368], [7.478, 0.492, 18.448], [4.03, 6.822, 21.883], [9.174, 9.731, 18.608], [0.544, 8.069, 23.468], [5.794, 9.215, 23.896], [2.292, 0.165, 22.381], [7.542, 9.542, 22.077], [2.219, 0.432, 20.079], [10.438, 8.167, 15.552], [4.041, 9.546, 22.084], [2.218, 9.729, 18.383], [0.542, 2.822, 23.488], [4.076, 1.888, 19.8], [9.294, 6.772, 23.836], [0.534, 1.832, 19.712], [9.292, 5.403, 22.368], [2.292, 5.409, 22.372], [4.005, 7.105, 19.735], [5.728, 0.449, 20.283], [5.796, 3.969, 23.906], [3.875, 5.848, 18.072], [4.143, 0.52, 18.3], [5.791, 6.775, 23.834], [0.544, 1.574, 21.901], [7.542, 2.82, 23.484], [2.378, 5.666, 20.243], [9.33, 0.453, 20.252], [9.291, 9.213, 23.894], [7.703, 5.881, 18.18], [9.388, 4.457, 18.438], [9.294, 0.159, 22.377], [2.316, 8.211, 19.89], [7.541, 6.816, 21.88], [2.291, 4.419, 18.637], [3.716, 5.18, 14.994], [0.209, 10.432, 15.682], [2.338, 10.374, 16.421], [0.492, 7.356, 13.887], [9.248, 8.228, 20.022], [4.126, 2.574, 14.717], [6.393, 2.237, 16.012], [4.057, 8.431, 17.998], [9.021, 6.337, 14.092], [5.523, 3.865, 14.756], [4.288, 1.042, 16.141], [4.42, 6.89, 16.211], [7.033, 8.078, 15.034], [8.637, 7.008, 16.259], [5.814, 9.88, 16.439], [9.296, 1.911, 15.331], [5.873, 5.193, 16.334], [4.035, 3.275, 18.092], [9.587, 4.167, 14.45], [7.202, 6.855, 12.691], [7.327, 0.343, 14.502]]}, "structure_after_r2SCAN": {"cell_angstrom": [10.5, 10.5, 29.0], "elements": "O O Si Si Si Si O Si O O O Si O O O O O O O O Si Si Si Si O O O O O O O Si O O O O O O Si O Si O O O Si Si Si Si O O Si Si Si O O O Si O O O O O O Si Si Si O O O O O O Hf O O O Hf O Hf O O Hf Hf O Hf O O O O Hf O Hf Hf O O O O O O O O O O O O O O O O Hf O O Hf Hf O Hf O O O O Hf Hf Hf O Hf Hf Hf Hf O O O O O O Hf O O O O Hf Hf O O Hf O Dy O Zr O O O O O Zr Dy Dy O Dy O O O O Dy Dy O", "tags": "010000111110011101010010010000100010011011011011111011111011000100110000112111222221222122211122112221212111111212222112121212211211222112112121111111111111111111111", "positions_angstrom": [[1.488, 1.186, 6.893], [3.762, 1.362, 10.027], [5.208, 3.607, 6.237], [2.001, 6.512, 8.458], [0.108, 1.765, 7.587], [2.524, 10.424, 6.667], [0.979, 5.072, 13.827], [7.612, 1.745, 14.72], [4.613, 2.965, 11.866], [5.498, 0.423, 11.846], [8.156, 5.385, 11.436], [10.142, 4.735, 7.887], [2.964, 9.984, 8.185], [0.442, 1.385, 11.8], [4.798, 9.413, 9.943], [7.379, 3.071, 13.748], [0.076, 7.246, 5.093], [8.577, 9.651, 16.15], [6.92, 10.474, 6.105], [7.335, 8.925, 10.836], [5.449, 0.636, 6.439], [6.545, 5.991, 6.378], [4.528, 4.598, 11.694], [3.738, 6.014, 6.102], [5.057, 3.62, 7.853], [6.782, 3.835, 9.764], [7.717, 6.801, 5.622], [5.443, 2.107, 5.76], [2.614, 6.814, 5.269], [1.752, 9.341, 5.735], [1.912, 7.289, 9.865], [5.653, 4.68, 8.916], [9.348, 0.839, 7.078], [1.266, 7.563, 7.461], [9.894, 8.545, 9.72], [9.539, 5.99, 7.066], [3.376, 6.123, 7.687], [5.462, 8.219, 12.32], [0.778, 8.25, 10.55], [9.103, 8.836, 6.208], [5.737, 9.373, 11.273], [0.201, 1.804, 9.201], [10.342, 3.314, 7.107], [9.005, 2.914, 11.063], [8.243, 4.209, 10.378], [9.23, 7.217, 6.022], [4.21, 1.409, 11.601], [7.182, 9.501, 15.295], [4.664, 5.13, 10.148], [9.144, 4.535, 9.098], [9.885, 1.635, 10.596], [4.172, 0.146, 9.064], [2.572, 5.402, 13.734], [0.234, 7.536, 11.868], [1.519, 9.654, 10.896], [0.904, 9.868, 13.466], [1.459, 0.152, 12.181], [7.96, 9.428, 8.302], [2.937, 0.815, 12.434], [8.883, 0.393, 10.387], [6.523, 4.466, 5.811], [3.907, 4.44, 5.674], [3.986, 0.092, 5.919], [8.53, 9.43, 9.809], [1.427, 7.761, 5.845], [8.323, 10.082, 6.876], [5.602, 5.144, 12.812], [2.556, 7.007, 14.161], [5.176, 6.732, 5.911], [1.083, 5.178, 8.498], [6.45, 5.825, 8.029], [5.37, 0.556, 8.058], [7.48, 1.827, 19.495], [5.71, 2.882, 19.652], [7.463, 4.188, 21.766], [3.063, 5.062, 12.226], [5.739, 9.585, 18.306], [9.234, 5.573, 19.881], [7.464, 7.969, 23.145], [0.468, 6.722, 21.564], [3.963, 4.194, 21.776], [5.714, 5.304, 22.05], [3.962, 7.972, 23.151], [7.422, 8.304, 17.895], [5.714, 0.06, 22.058], [0.463, 4.193, 21.776], [9.213, 1.423, 23.538], [7.503, 3.235, 17.958], [2.212, 1.428, 23.545], [3.963, 2.724, 23.169], [5.714, 1.425, 23.536], [0.447, 7.03, 19.456], [7.459, 6.96, 19.478], [2.236, 2.872, 19.744], [2.214, 9.12, 23.582], [2.213, 3.872, 23.589], [0.581, 3.159, 17.853], [0.232, 0.444, 17.789], [9.21, 3.868, 23.587], [0.466, 9.447, 21.766], [3.956, 1.474, 21.582], [5.657, 8.106, 19.703], [2.212, 6.677, 23.529], [0.389, 8.49, 17.961], [7.462, 1.47, 21.58], [9.281, 2.855, 19.642], [0.548, 5.694, 17.971], [5.692, 5.561, 19.746], [9.239, 4.73, 16.085], [5.812, 4.324, 18.084], [7.398, 0.368, 18.153], [3.951, 6.723, 21.565], [9.105, 9.619, 18.328], [0.465, 7.97, 23.15], [5.715, 9.116, 23.577], [2.213, 0.066, 22.063], [7.463, 9.443, 21.759], [2.163, 0.333, 19.762], [10.398, 8.104, 15.373], [3.962, 9.447, 21.766], [2.158, 9.6, 18.103], [0.463, 2.723, 23.17], [4.004, 1.792, 19.47], [9.214, 6.673, 23.518], [0.464, 1.731, 19.398], [9.213, 5.304, 22.05], [2.213, 5.31, 22.054], [3.926, 7.002, 19.43], [5.632, 0.341, 19.96], [5.716, 3.87, 23.588], [3.758, 5.761, 17.775], [4.088, 0.44, 17.941], [5.712, 6.676, 23.516], [0.465, 1.475, 21.583], [7.463, 2.721, 23.166], [2.274, 5.567, 19.926], [9.262, 0.35, 19.944], [9.212, 9.113, 23.575], [7.635, 5.756, 17.887], [9.304, 4.326, 18.13], [9.215, 0.06, 22.059], [2.247, 8.105, 19.6], [7.462, 6.716, 21.562], [2.209, 4.314, 18.325], [3.567, 4.867, 14.871], [0.119, 10.389, 15.454], [2.247, 10.194, 16.135], [0.466, 7.224, 13.776], [9.161, 8.116, 19.73], [4.034, 2.359, 14.48], [6.328, 2.056, 15.714], [3.979, 8.335, 17.695], [9.031, 6.283, 13.917], [5.427, 3.661, 14.553], [4.174, 0.713, 15.744], [4.26, 6.731, 15.909], [7.094, 7.96, 14.74], [8.611, 6.892, 16.056], [5.776, 9.691, 16.112], [9.223, 1.818, 15.001], [5.781, 5.064, 16.061], [3.97, 3.213, 17.844], [9.448, 4.066, 14.109], [7.152, 6.851, 12.636], [7.296, 0.2, 14.18]]}, "notes_on_the_results": {"known_limit": "Where our DFT code holds a lanthanide's 4f shell in the core, it uses pslibrary's PAW files with an added f projector. That projector was set by agreement with VASP, so a repeat in VASP isn't wholly independent. "}, "run_times": ["melt and quench of 2 cells with the learned potential PET-MAD, 64 runs (165 atoms): 3,005 to 5,240 s each on 4 vCPUs (AMD EPYC).", "r²SCAN relaxation in our DFT code, 128 runs (165 atoms): 149 to 958 s each on 16 vCPUs (AMD EPYC, Intel Xeon).", "HSE06 single point in our DFT code, 4 runs (165 atoms): 611 to 1,019 s each on 16 vCPUs (AMD EPYC, Intel Xeon)."]}